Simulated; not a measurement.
{"what": "The least recoil energy that knocks AlF off a surface, as in sputtering and in the ion step of plasma atomic layer etching", "surface": "bare α-Al₂O₃(0001), then modified (O replaced by 2 F: 10 in the cell, or 7.3 per nm²)", "kick": "It's given to the group AlF, led by its Al, with ligands that it shared with its neighbours, along the outward normal. All its atoms get the same velocity, whereas a real collision usually hits one. Of a recoil of the Al alone, only 59% would be the motion of the group as a whole, so its threshold could be quite different.", "series": "Other records change the material, its ending, the modifier, its coverage, the kicked atoms or the angle.", "method": "Born–Oppenheimer molecular dynamics in plane-wave PAW DFT, with r²SCAN in VASP, a cutoff of 400 eV and no dipole correction. It has Γ alone, Gaussian smearing of 0.08 eV, whose free energy it follows, and the PAW files Al, F and O.", "search": "The kicked atoms are given one common velocity, and the rest start still, at 0 K. Velocity Verlet moves them on VASP's forces, with no thermostat and a time step that keeps each move under about 0.1 Å. As bonds stretch, the electrons are solved again from spin-polarised starts, and a lower state is taken. A trial near the threshold then goes back to about where that state became the lower. The energy that it still gains is added to the outward motion of the kicked atoms and their ligands. A trial ends once the leading atom has turned back, or has come clear, with whatever it carries, by 2.5 Å more than the covalent radii's sum and at least 4 Å, or by 0.8 Å less once it's over the whole slab and pulled by under 0.2 eV/Å. One that does neither in 1.6 ps or 700 steps, or that nears the slab's next image, counts as not leaving. One that is clear counts as leaving if it has energy to spare. That is its kinetic energy along the normal, less the binding that remains and the numerical drift of the total energy, of which a hot molecule, or one with atoms that weren't kicked, is charged only its rise's share. The binding comes from the slab and the fragment calculated apart, each neutral and as it stands. Kicks are tried until one that takes it off and one that doesn't lie within 6%. That assumes that a stronger kick never does less, which can fail where the atom runs into others or can take them with it. Where that seemed likely, a weaker kick was tried too.", "limits": "This is one site and one direction, and counts only the first flight. What leaves is taken to be neutral, and the electrons stay in their lowest state that was found. Their total spin is free to change, which a real flight may be too quick for, and would then cost more. There are no vibrations, which would spread the threshold, and no spin–orbit coupling, which would lower it for a heavy open-shell atom. It isn't the ion energy at which sputtering begins, since an ion passes on only part of its energy, and that has to be turned outwards.", "check_against_measurements": "Three thresholds in r²SCAN were checked against electron-beam damage. A threshold's largest part is the energy to free an atom, which was checked by 24 elements' cohesive energies, without zero-point or spin–orbit terms. In r²SCAN those are a mean of 0.36 eV (6%) off, and the differences between elements 0.51 eV (25%), of which 94% have the right sign. The three thresholds meet the marks that were set beforehand, and those differences miss theirs, of 20%. Neither check has a surface of this sort, so it's unchecked.", "slab": "Al₅₆F₂₀O₇₄, over 137 Å². The slab was cut from the bulk crystal, with 4 Al–O₃–Al layers, of which the lowest is held. Its back is bare and relaxed. The modified layer is the lowest, in r²SCAN+rVV10 in our DFT code, of those that learned potentials proposed after 16,765 trial structures. A plasma leaves a layer that is less ordered, and often thicker. Its lattice is r²SCAN+rVV10's, from our DFT code. Its free atoms were relaxed in r²SCAN in VASP, to a largest force of 0.03 eV/Å.", "threshold_in_r²SCAN": {"eV": 8.82, "between_eV": [8.513, 8.921], "found": "where the spare energy vanishes, by interpolation", "the_Al_leaves_just_above_it_as": "AlF₃", "note": "After a kick of 8.513 eV, AlF₃ comes clear, but too slowly along the normal to get away. It then still has 0.6 eV of sideways motion, and wasn't followed further, so it might bounce off, and a kick under this threshold remove it in the end."}, "the_kicked_atoms": {"about": "In r²SCAN, before the kick. Bonds are judged by distance, up to 1.25 times the covalent radii's sum, but none is counted between a compound's cations, and only one for an H on a non-metal. Bader's charges scatter by about 0.1 e between like atoms.", "kicked_mass_Da": 46.0, "depth_of_the_Al_under_the_highest_atom_Å": 1.3, "bonds_to_the_rest_Å": {"Al–O": [1.88, 1.96], "Al–F": [1.76, 1.8, 1.9], "F–Al": [1.86]}, "bonds_within_the_group_Å": {"Al–F": [1.75]}, "in_the_way": "Going straight, a kicked Al would pass 1.56 Å from F 143. They're 1.80 Å apart at rest, and their covalent radii sum to 1.78. That atom is carried off too.", "Bader_charges_e": {"the_kicked_Al": 2.54, "the_whole_group": 1.68, "mean_of_the_atoms_that_hold_it": {"Al": 2.51, "F": -0.88, "O": -1.66}}, "the_slab's_gap_on_these_k_points_eV": 5.52}, "frozen_removal_energy": {"about": "The energy to take the kicked atoms far away with every atom frozen, theirs and the slab's, as single points on the r²SCAN structure. The slab and the free atoms are each neutral, and each the lowest that a few starting spins led to. The other methods start from r²SCAN's electronic states, and only rVV10 has long-range dispersion. Nothing relaxes, so it's more than a desorption energy.", "eV": {"r²SCAN": 13.77, "r²SCAN+rVV10": 13.99, "PBEsol": 12.85, "RPBE": 11.23, "HSE06": 13.9}, "the_methods": "agree that it costs energy", "spread_eV": 2.76, "spread_%_of_r²SCAN's": 20.0, "moments_in_r²SCAN_μB": {"free AlF": 0, "the slab that is left": 2.0}}, "trials_in_r²SCAN": [{"kick_eV": 7.752, "outcome": "the Al turned back", "after_fs": 248, "steps_calculated": 93, "highest_rise_of_the_group's_centre_Å": 3.38, "drift_of_the_total_energy_%_of_the_kick": 3.0}, {"kick_eV": 8.513, "outcome": "AlF₃ comes clear, but would fall back", "after_fs": 588, "steps_calculated": 210, "highest_rise_of_the_group's_centre_Å": 4.21, "binding_that_remains_eV": 0.11, "spare_eV": -0.18, "drift_of_the_total_energy_%_of_the_kick": 7.9}, {"kick_eV": 8.921, "outcome": "AlF₃ leaves", "after_fs": 373, "steps_calculated": 143, "highest_rise_of_the_group's_centre_Å": 4.42, "binding_that_remains_eV": 0.06, "spare_eV": 0.06, "drift_of_the_total_energy_%_of_the_kick": 4.7}, {"kick_eV": 9.348, "outcome": "AlF₃ leaves", "after_fs": 243, "steps_calculated": 103, "highest_rise_of_the_group's_centre_Å": 4.43, "spare_eV": 0.32, "drift_of_the_total_energy_%_of_the_kick": 3.2}, {"kick_eV": 10.01, "outcome": "AlF₃ leaves", "after_fs": 217, "steps_calculated": 97, "highest_rise_of_the_group's_centre_Å": 4.83, "kinetic_energy_along_the_normal_eV": 1.04, "binding_that_remains_eV": 0.04, "spare_eV": 0.85, "drift_of_the_total_energy_%_of_the_kick": 2.6}, {"kick_eV": 12.92, "outcome": "AlF₃ leaves", "after_fs": 112, "steps_calculated": 68, "highest_rise_of_the_group's_centre_Å": 4.39, "kinetic_energy_along_the_normal_eV": 3.41, "binding_that_remains_eV": 0.11, "spare_eV": 3.19, "drift_of_the_total_energy_%_of_the_kick": 1.3}, {"kick_eV": 19.57, "outcome": "AlF₃ leaves", "after_fs": 84, "steps_calculated": 67, "highest_rise_of_the_group's_centre_Å": 4.63, "kinetic_energy_along_the_normal_eV": 7.31, "binding_that_remains_eV": 0.18, "spare_eV": 7.0, "drift_of_the_total_energy_%_of_the_kick": 0.9}], "the_slowest_flight_that_left": {"about": "In r²SCAN, after the kick of 8.921 eV. The rise, the kinetic energy and the pull are along the normal, for the centre of mass of the kicked atoms with any ligands that hung on them, less any that have broken away. Their moment is that within the PAW spheres, which hold only part of it.", "columns": ["fs", "rise_Å", "kinetic_energy_eV", "the_cell's_potential_energy_eV", "pull_back_eV_per_Å", "moment_μB"], "rows": [[8.88, 0.52, 6.96, 1.81, 5.32, 0.0], [19.06, 1.02, 4.78, 3.11, 3.49, 0.0], [31.86, 1.53, 3.09, 4.14, 3.12, 0.0], [47.88, 2.04, 1.88, 4.8, 0.95, 0.0], [64.65, 2.51, 1.84, 4.89, 0.62, 0.0], [84.25, 3.01, 1.27, 4.94, 1.67, 0.0], [119.73, 3.53, 0.43, 5.49, -2.28, 0.0], [210.29, 4.0, 0.02, 5.8, 0.44, 0.0]], "hardest_pull_eV_per_Å": 5.38, "at_a_rise_of_Å": 0.43, "as_AlF₃_comes_clear": {"angle_from_the_normal_deg": 52, "kinetic_energy_of_its_sideways_motion_eV": 0.44, "kinetic_energy_of_its_rotation_and_vibration_eV": 1.13, "kinetic_energy_of_the_slab_eV": 1.64, "largest_move_of_an_atom_of_the_slab_Å": 1.0}}, "tests_of_the_method": {"The frozen removal energy in r²SCAN on a shifted 2×2 mesh": {"eV": 13.77, "difference_eV": 0.0, "difference_%": 0.0}}, "structure": {"about": "In Å, with atoms counted from 0.", "cell": [[12.576, 0.0, 0.0], [-6.288, 10.891, 0.0], [0.0, 0.0, 23.1]], "symbols": ["Al", "Al", "Al", "Al", "Al", "Al", "Al", "O", "O", "O", "O", "O", "O", "O", "O", "O", "O", "O", "O", "O", "O", "O", "O", "O", "O", "O", "O", "O", "Al", "Al", "Al", "Al", "Al", "Al", "Al", "Al", "Al", "Al", "Al", "Al", "Al", "Al", "O", "O", "O", "O", "O", "O", "O", "O", "O", "O", "O", "O", "O", "O", "O", "O", "O", "O", "O", "O", "O", "Al", "Al", "Al", "Al", "Al", "Al", "Al", "Al", "Al", "Al", "Al", "Al", "Al", "Al", "O", "O", "O", "O", "O", "O", "O", "O", "O", "O", "O", "O", "O", "O", "O", "O", "O", "O", "O", "O", "Al", "Al", "Al", "Al", "Al", "Al", "Al", "Al", "Al", "Al", "Al", "Al", "Al", "Al", "O", "O", "O", "O", "O", "Al", "Al", "Al", "Al", "Al", "Al", "Al", "O", "O", "O", "O", "F", "O", "F", "F", "F", "O", "O", "F", "F", "F", "F", "F", "F", "F", "F", "F", "F", "F", "F", "F", "F", "F", "F"], "positions": [[0.001, 0.0, 2.0], [-0.897, 4.668, 2.0], [-1.796, 9.335, 2.0], [3.594, 3.112, 2.0], [2.696, 7.78, 2.0], [8.085, 1.556, 2.0], [7.187, 6.224, 2.0], [-3.37, 9.925, 2.137], [2.019, 3.702, 2.137], [1.121, 8.369, 2.137], [6.511, 2.146, 2.137], [5.612, 6.814, 2.137], [11.002, 0.59, 2.137], [-2.472, 5.258, 2.137], [3.871, 1.453, 2.137], [2.972, 6.121, 2.137], [2.074, 10.788, 2.137], [7.464, 4.565, 2.137], [6.565, 9.233, 2.137], [-0.621, 3.009, 2.137], [-1.519, 7.677, 2.137], [1.299, 1.069, 2.137], [0.401, 5.737, 2.137], [-0.498, 10.404, 2.137], [4.892, 4.181, 2.137], [3.994, 8.848, 2.137], [9.383, 2.625, 2.137], [-4.091, 7.293, 2.137], [0.899, 2.594, 3.002], [0.001, 7.261, 3.002], [5.39, 1.038, 3.002], [4.492, 5.705, 3.002], [3.594, 10.373, 3.002], [8.984, 4.149, 3.002], [-4.49, 8.817, 3.002], [2.699, 0.52, 3.278], [1.797, 5.182, 3.275], [0.896, 9.852, 3.267], [6.285, 3.631, 3.275], [5.389, 8.297, 3.268], [10.782, 2.077, 3.267], [-2.69, 6.746, 3.268], [0.613, 4.034, 4.28], [-0.284, 8.713, 4.274], [5.111, 2.489, 4.292], [4.215, 7.154, 4.283], [9.592, 0.936, 4.28], [8.7, 5.607, 4.278], [-4.773, 10.267, 4.284], [-0.215, 1.619, 4.28], [-1.12, 6.287, 4.277], [4.286, 0.067, 4.283], [3.384, 4.728, 4.282], [2.476, 9.401, 4.271], [7.859, 3.185, 4.28], [6.975, 7.846, 4.282], [2.3, 2.106, 4.288], [1.4, 6.772, 4.265], [6.789, 0.56, 4.287], [5.889, 5.237, 4.288], [4.994, 9.893, 4.276], [10.378, 3.676, 4.283], [-3.091, 8.333, 4.284], [0.009, 0.002, 5.147], [-0.893, 4.669, 5.164], [-1.791, 9.337, 5.162], [3.595, 3.111, 5.162], [2.694, 7.758, 5.143], [8.066, 1.565, 5.146], [7.189, 6.232, 5.122], [0.914, 2.594, 5.626], [-0.002, 7.229, 5.593], [5.383, 1.041, 5.632], [4.49, 5.695, 5.636], [3.583, 10.369, 5.572], [8.976, 4.184, 5.597], [-4.462, 8.818, 5.613], [-0.646, 3.21, 6.459], [-1.486, 7.914, 6.461], [3.877, 1.663, 6.49], [2.979, 6.323, 6.471], [8.37, 0.127, 6.47], [7.446, 4.797, 6.447], [6.563, 9.422, 6.458], [1.092, 0.963, 6.506], [0.202, 5.598, 6.431], [-0.654, 10.3, 6.488], [3.761, 8.744, 6.426], [9.169, 2.526, 6.421], [8.312, 7.181, 6.496], [-3.157, 9.827, 6.445], [2.219, 3.583, 6.47], [1.314, 8.233, 6.414], [6.697, 2.016, 6.518], [5.802, 6.754, 6.509], [11.198, 0.475, 6.434], [-2.301, 5.147, 6.5], [2.689, 0.484, 7.43], [1.752, 5.172, 7.435], [0.938, 9.788, 7.252], [6.324, 3.622, 7.454], [5.294, 8.374, 7.319], [10.728, 2.07, 7.178], [-2.606, 6.799, 7.445], [0.034, -0.064, 7.745], [-0.925, 4.667, 7.776], [-1.741, 9.314, 7.773], [3.607, 3.107, 7.72], [2.664, 7.724, 7.742], [8.099, 1.595, 7.752], [7.184, 6.227, 7.643], [5.12, 9.754, 8.556], [-2.074, 3.51, 8.7], [-2.943, 8.242, 8.589], [-0.179, 8.908, 8.648], [9.696, 1.133, 8.587], [-1.748, 2.085, 9.878], [0.076, 7.086, 9.377], [7.157, -1.146, 9.997], [0.78, 4.151, 10.296], [3.651, 10.366, 9.335], [8.878, 3.998, 9.56], [-4.348, 8.927, 9.353], [2.297, 9.325, 8.599], [-1.276, 6.242, 8.598], [7.709, 3.112, 8.6], [4.73, 4.078, 6.493], [4.257, 7.418, 8.501], [0.61, 4.218, 8.586], [5.12, 2.819, 8.578], [0.136, 5.718, 10.716], [9.434, 2.681, 10.748], [1.561, 6.636, 8.568], [-4.745, 10.442, 8.589], [-3.871, 5.712, 8.508], [6.17, 5.146, 8.565], [2.578, 1.95, 8.568], [-2.207, 10.833, 8.545], [-4.575, 8.79, 10.971], [-5.639, 7.739, 8.665], [8.589, 5.033, 10.822], [0.776, 8.097, 10.708], [-0.463, 1.539, 8.584], [-0.457, 2.958, 10.773], [-1.613, 0.475, 10.583], [2.454, 10.332, 10.702], [7.084, 0.362, 8.644], [2.108, 3.779, 11.175], [3.137, 4.578, 8.557], [6.096, -0.345, 10.983]], "held_atoms": [0, 1, 2, 3, 4, 5, 6, 7, 8, 9, 10, 11, 12, 13, 14, 15, 16, 17, 18, 19, 20, 21, 22, 23, 24, 25, 26, 27, 28, 29, 30, 31, 32, 33, 34], "kicked_atoms": [116, 131], "direction_of_the_kick": [0, 0, 1], "moves_of_over_0.2_Å_by_the_end_of_the_trial_at_8.921_eV": {"Al 98": [-0.12, 0.11, -0.23], "Al 102": [0.0, -0.04, 0.29], "Al 116": [2.25, 1.71, 5.24], "Al 117": [0.12, -0.22, 0.09], "Al 119": [0.72, 0.01, -0.36], "Al 120": [-0.06, -0.02, -0.2], "Al 121": [0.09, 0.15, -0.27], "F 130": [0.59, -0.16, -0.01], "F 131": [4.8, 1.31, 3.26], "F 138": [0.02, -0.2, -0.01], "F 140": [0.26, -0.27, -0.02], "F 143": [-0.45, 0.08, 4.26], "F 144": [2.76, 3.85, 5.98], "F 145": [0.21, 0.03, -0.08], "F 147": [-0.45, -0.87, -0.19], "F 148": [0.1, -0.4, 0.68], "F 149": [0.15, -0.19, 0.08]}}, "run_times": ["r²SCAN relaxation in VASP (150 atoms): 697 s on 32 vCPUs (AMD EPYC).", "single point in VASP (r²SCAN), 10 runs (146 to 150 atoms): 95 to 2,455 s each on 32 vCPUs (AMD EPYC, Intel Xeon).", "single points of a free atom or molecule in VASP, in several spin states (r²SCAN), 7 runs (2 to 4 atoms): 34 to 131 s each on 16 vCPUs (AMD EPYC, Intel Xeon).", "a leg of a r²SCAN trajectory in VASP, 19 runs (150 atoms): 196 to 4,879 s each on 32 vCPUs (AMD EPYC, Intel Xeon).", "single points in VASP (r²SCAN, r²SCAN+rVV10, PBEsol, RPBE), 2 runs (148 to 150 atoms): 140 to 1,191 s each on 32 vCPUs (AMD EPYC, Intel Xeon).", "single points of a free atom or molecule in VASP, in several spin states (r²SCAN, r²SCAN+rVV10, PBEsol, RPBE) (2 atoms): 50 s on 16 vCPUs (AMD EPYC).", "r²SCAN single point in VASP, with Bader's charges by critic2 (150 atoms): 124 s on 32 vCPUs (Intel Xeon).", "single points in VASP (r²SCAN, HSE06), 2 runs (148 to 150 atoms): 793 to 2,022 s each on 32 vCPUs (AMD EPYC).", "single points of a free atom or molecule in VASP, in several spin states (r²SCAN, HSE06) (2 atoms): 45 s on 16 vCPUs (AMD EPYC)."]}